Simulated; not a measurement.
{"formula": "AmSb", "space_group": "Fm-3m", "property": "surface energy and work function", "of": {"face": "(1 1 0)", "termination": "AmSb, with AmSb at 2.23 Å beneath it as cut"}, "method": {"name": "r²SCAN+rVV10 on a slab", "program": "dft", "known_error": "In our r²SCAN tests on four faces of Fe and Ni, work functions were 0.25 to 1.0 eV too low, and Fe's mean surface energy matched measurement; other magnets' are untested."}, "notes": ["The slab was started in the crystal's magnetic order, and no other was tried at the face.", "Its f electrons can settle in other orbitals than the crystal's, which isn't checked directly. In our tests that moved a metal's surface energy by about 0.1 J/m², and made an oxide's far too high.", "The surface stress is rough: in our test on one face of a metal, it went from 0.8 to 1.9 N/m with the mesh and the thickness.", "The moments are sizes, for each element's outermost atoms, however deep those lie. Each is within a sphere whose radius is about 0.4 of its atom's shortest bond, so a change in that bond at the face changes the value by that alone.", "The cut breaks 14.0 Am–Sb (3.17 Å) bonds per nm², for the two new faces together.", "The values leave out spin–orbit coupling.", "The remaining notes are on the crystal's structure and ground state.", "Nearly all the compounds of Am from which the hull is built are copies of like elements' compounds, so a missing competing phase is likelier than usual.", "A partly filled 5f shell has several states in r²SCAN, and a calculation can end in one that is up to 0.1 eV per atom above the lowest, with another gap and another ranking of the magnetic orders. In our tests, r²SCAN's volumes for metals with moments on americium ran from 4 to 15% too large. In our tests against measurement, r²SCAN bound trivalent americium too weakly, by about 0.8 eV for each Am atom, and tetravalent by 0.4. So it can make americium divalent where it really isn't.", "The ground state's moments on americium are the spins alone, without the orbital moments that spin–orbit coupling brings. In trivalent americium, the usual kind, the orbital moment cancels the spin, so americium may really have no moment.", "DFT can miss strong correlation in the 5f bands of americium, so the real states at the Fermi level may be quite different.", "r²SCAN+rVV10 can give a metal moments that are too large, or that the real one lacks, and can choose the wrong order."], "caution": "The crystal's structure or ground state is in some doubt; see the notes after the results.", "structure": {"cell": {"a": 6.341}, "sites": [["Am", "4a", 0, 0, 0], ["Sb", "4b", 0.5, 0.5, 0.5]], "relaxed_in": "r²SCAN+rVV10", "starting_structure": "a measured one from the Crystallography Open Database", "slab": {"atoms": 20, "thickness_A": 11.1, "surface_cell": {"a": 7.72, "b": 7.84, "gamma": 70.8}}}, "values": {"surface_energy_J_per_m2": 1.05, "work_function_eV": 3.78, "tensile_surface_stress_averaged_over_directions_N_per_m": 0.4, "outer_atoms_move_out_from_slab_middle_A": {"Am": -0.08, "Sb": 0.01}, "moment_within_spheres_of_topmost_atoms_μB": {"Am": 6.5}, "their_moment_within_spheres_in_the_crystal_μB": {"Am": 6.37}}, "ground_state": {"method": "r²SCAN+rVV10", "program": "dft", "energy_above_hull_meV_per_atom": 42, "magnetic_order": "antiferromagnetic"}, "notes_on_the_results": {"notes": ["The slab is bare and stoichiometric. A learned potential (PET-OMat, with Pu for Am) chose its cut and starting positions, from which r²SCAN+rVV10 relaxed it. A reconstruction may have been missed, and no other thickness was tried.", "The remaining notes are on the crystal's structure and ground state.", "In its magnetic order, a distortion strains the crystal by up to 1.1%, which is averaged out in the structure that is given.", "Spin–orbit coupling takes the ground state's density of states at the Fermi level from 1.18 to 1.74 per eV per atom. So large a change may come from a sharp peak, and is then unreliable."]}, "run_times": {"this_property": ["The learned potential PET-OMat, first guess at the structure, which DFT may not use (4 atoms): 12 s on 4 vCPUs (Intel Xeon).", "The learned potential PET-OMat, screening and relaxations of candidate slabs, 3 runs (at most 96 atoms): from 21 s (1 face) to 51 s (8 faces) on 16 vCPUs (AMD EPYC), summing to 99 s.", "r²SCAN+rVV10 relaxation in a fixed cell, 4 runs (spin-polarised, cell with vacuum): from 5.5 min (20 atoms, 25 k-points, 4 steps) to 11 min (16 atoms, 45 k-points, 5 steps) on 16 vCPUs (Intel Xeon), summing to 36 min.", "r²SCAN+rVV10 single point, 7 runs (spin-polarised): from 55 s (4 atoms, 1,470 k-points) to 7.7 min (20 atoms, 49 k-points, cell with vacuum) on 16 vCPUs, summing to 24 min.", "Together these used 16 vCPU-hours.", "These runs were for 4 cuts of its faces together."]}}